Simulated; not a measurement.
{"formula": "CoTiO3", "space_group": "R-3", "property": "an insulator's onset of absorption, refractive index and limiting solar efficiency", "method": {"name": "an absorption spectrum, starting from the crystal as relaxed in r²SCAN+U (U = 2.3 eV on Co and 1.4 eV on Ti)", "program": "Our DFT code; VASP 6.6.1", "settings": {"gap": "G0W0", "wavelength": 589, "thickness": 500}, "run_in": "r²SCAN+U", "by_quantity": ["optical gap: r²SCAN+U with independent particles and G₀W₀'s gap, where absorption reaches 1 per μm", "band gap: G₀W₀ from r²SCAN; by VASP", "birefringence: r²SCAN+U with independent particles and G₀W₀'s gap, at 589 nm; in size", "birefringence: r²SCAN+U with independent particles and G₀W₀'s gap, at long wavelengths; in size", "electronic permittivity: r²SCAN+U with independent particles and G₀W₀'s gap; a mean over directions", "refractive index: r²SCAN+U with independent particles and G₀W₀'s gap, at 589 nm; a mean over directions", "refractive index: r²SCAN+U with independent particles and G₀W₀'s gap, at long wavelengths; a mean over directions"], "in_general": "Direct transitions are summed as independent particles, usually on r²SCAN's bands, and all are moved by one shift, to the chosen method's least direct gap. Excitons, local fields, phonons and spin–orbit coupling are left out. Abbe numbers are typically a quarter too high, and absorption near the edge is often only half the measured. Our DFT code gives the shifted dielectric function and the gap's transitions, from few k-points, since it interpolates by k·p theory. Our own scripts work out the absorption, indices, Kane energy and a film's limiting efficiency under NREL's ASTM G173 spectrum.", "caveats": ["A shift to G₀W₀'s gap, with no excitons to draw the absorption back down, tends to make the index and its dispersion too low, most where the gap is wide."]}, "notes": ["In a magnet one shift for all transitions is crude, and those within an ion's own shell, which colour many such crystals, are missing.", "A shift to G₀W₀'s gap, with no excitons to draw the absorption back down, tends to make the index and its dispersion too low, most where the gap is wide. Our tests of the index and the Abbe number were with HSE06's gap."], "values": {"photon_energy_at_which_absorption_reaches_1_per_μm_in_eV": 2.58, "height_of_the_onset_of_absorption_above_the_band_gap_in_eV": 0.11, "Kane_energy_of_the_transition_across_the_least_direct_gap_in_eV": 0.0, "spread_of_the_onset_of_absorption_between_polarisations_in_eV": 0.0, "absorption_coefficient_at_589_nm_in_per_μm": 0, "limiting_solar_efficiency_of_a_film_500_nm_thick_in_%": 10.8, "refractive_index_at_589_nm": 2.67, "refractive_index_at_589_nm_if_that_lies_below_the_direct_gap": 2.67, "long-wave_refractive_index_by_independent_particles": 2.44, "electronic_permittivity_by_independent_particles": 5.96, "birefringence_at_589_nm": 0.2, "birefringence_at_589_nm_if_that_lies_below_the_direct_gap": 0.2, "long-wave_birefringence_by_independent_particles": 0.156, "Abbe_number": null, "band_gap_by_G₀W₀_to_which_the_spectrum_is_moved_in_eV": "2.48 (by VASP)"}, "structure": {"cell": {"a": 5.08, "c": 13.897}, "sites": [["Co", "6c", 0, 0, 0.1432], ["Ti", "6c", 0, 0, 0.3546], ["O", "18f", 0.0183, 0.3719, 0.9208]], "relaxed_in": "r²SCAN+U (U = 2.3 eV on Co and 1.4 eV on Ti)", "starting_structure": "a measured one from the Crystallography Open Database"}, "notes_on_the_results": {"notes": ["Optical spectrum by independent particles, in our DFT code with r²SCAN+U, without excitons, local fields, phonons or spin–orbit coupling. Every transition is moved down by 0.38 eV, which makes the least direct gap the same as in VASP's G₀W₀ from r²SCAN, 2.52 eV. The band gap in VASP's G₀W₀ from r²SCAN is 2.48 eV, and without phonons nothing is absorbed between the two.", "The transition across r²SCAN+U's least direct gap is forbidden or nearly so: its Kane energy 2|p|²/m is under 0.01 eV. No transition at that point up to 3.0 eV higher has a mean Kane energy of 1 eV.", "Averaged over polarisations, absorption reaches 1 per μm (10⁴ cm⁻¹) at 2.58 eV, which is 0.11 eV above the band gap of 2.48 eV, and 10 per μm at 2.83 eV. At 589 nm (2.10 eV) there is none.", "Up to 10 eV, the mean ε₂ has peaks of 5.1 at 3.6 eV, 4.9 at 4.1 eV, 6.8 at 6.1 eV and 7.1 at 7.2 eV.", "With the ions held, the mean permittivity is 5.96 in the static limit, for a long-wave index of 2.44 and a birefringence of 0.156. At 589 nm the mean refractive index is 2.67 (2.73 across c and 2.53 along c), with a birefringence of 0.200. The mean index rises by 0.3371 from 656 to 486 nm, for an Abbe number of 5.0, which doesn't count, since the crystal absorbs at or near those wavelengths.", "Sunlight (AM1.5G) offers 6.5 mA/cm² above the band gap of 2.48 eV, of which a film 500 nm thick on a mirror, with no reflection at its front, absorbs 5.4. With only the radiative loss of a perfect absorber with that gap, the film's efficiency would be 10.8%."]}, "run_times": {"this_calculation": ["Our DFT code, r²SCAN+U single point with independent-particle optics, 2 runs (20 atoms, 256 k-points, spin-polarised): 32 s (1 k-point for the optics, 69 empty bands) and 28 min (90 empty bands) on 16 vCPUs."]}}